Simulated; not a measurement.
{"formula": "Rb2CrCl5·H2O", "space_group": "Pnma", "property": "a calculation that gave no result", "of": {"calculation": "magnetocrystalline anisotropy", "settings": {"functional": "r2SCAN", "self-consistent": false}}, "method": {"name": "magnetocrystalline anisotropy, for the crystal as relaxed in r²SCAN+U (U = 1 eV on Cr)", "program": "dft"}, "notes": ["The remaining notes are on the crystal's structure and ground state.", "In our tests on five chlorides and bromides, the gap in r²SCAN with a U was up to 1.5 eV too narrow.", "r²SCAN+U can choose the wrong magnetic order, or give one to a crystal that really has none."], "structure": {"cell": {"a": 13.842, "b": 9.562, "c": 7.464}, "sites": [["Rb", "8d", 0.1493, 0.0019, 0.1391], ["Cr", "4c", 0.3963, 0.25, 0.1944], ["O", "4c", 0.0188, 0.25, 0.4561], ["H", "8d", 0.0351, 0.1674, 0.5269], ["Cl", "4c", 0.2585, 0.25, 0.3762], ["Cl", "4c", 0.2989, 0.25, 0.9351], ["Cl", "4c", 0.4925, 0.25, 0.4567], ["Cl", "8d", 0.0973, 0.5025, 0.6888]], "relaxed_in": "r²SCAN+U (U = 1 eV on Cr)", "starting_structure": "a measured one from the Crystallography Open Database"}, "ground_state": {"method": "r²SCAN+U", "program": "dft", "energy_above_hull_meV_per_atom": 0, "magnetic_order": "antiferromagnetic"}, "notes_on_the_results": {"notes": ["The anisotropy is not settled, since the spins' response to spin–orbit coupling comes out unstable. An unstable response may be the method's fault, or the calculated collinear order may be no minimum."]}, "run_times": {"this_calculation": ["r²SCAN single point with force-theorem magnetic anisotropy, stopped by an error, 3 runs (44 atoms, 12 k-points, spin-polarised): 6.6 to 8.2 min each on 16 vCPUs (AMD EPYC), summing to 23 min."]}}